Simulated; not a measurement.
{"formula": "Sr2Ag6GaAl", "space_group": "C2/m", "property": "orbital make-up of the electronic states", "method": {"name": "r²SCAN, with Löwdin's projections of the states", "program": "our DFT code", "known_error": "In our tests on 61 crystals, our DFT code and VASP agreed within 0.05 eV on a centre and 1 point on a share nine times in ten, but another choice of orbitals often changes a share by 10 to 60% of itself, and typically moves a centre by 0.1 eV, or by 0.3 for an early metal's d and 0.7 for a metal's p."}, "notes": ["Our DFT code projects the states on free atoms' orbitals, made orthogonal by Löwdin's method, and our own script averages over energy, so counts and shares are approximate.", "A shell's centre is the mean energy of the middle 80% of its filled states, over all its element's atoms, and its marks are the means around their 10% and 90% points. Its count includes its share of the bonds, so a formally empty shell has one too.", "Energies are from the Fermi level, and states are counted down to −12 eV, or −17 for Ga 4s, Ga 4p and Al 3p. A shell may have gaps between its marks, so its centre is a mean and needn't be a level. Weight in a distant band can pull a mark far out, and the centre too.", "Densities of states are of both spins, and are converged to about 5%, except beside narrow peaks and in dips. Those at the Fermi level are averaged over about 0.1 eV, so beside a steep edge they take in its tail.", "The rest of the states lies in shells that aren't named, such as most elements' outer s, or in no orbital, as between the atoms. Most metals' empty p shells aren't projected on, so their neighbours' counts and shares take in part of that weight.", "The empty d shell of Sr is projected on for the shares, and not for the counts.", "The d shell of Sr is wide enough to take in part of the neighbours' states, so its weight at the Fermi level can be too high."], "structure": {"cell": {"a": 12.826, "b": 5.797, "c": 8.575, "beta": 131.77}, "sites": [["Sr", "4i", 0.2513, 0, 0.7002], ["Ag", "4i", 0.2503, 0, 0.1161], ["Ag", "8j", 0.0196, 0.2495, 0.7687], ["Ga", "2a", 0, 0, 0], ["Al", "2d", 0, 0.5, 0.5]], "relaxed_in": "r²SCAN", "starting_structure": "a calculated one from the Alexandria database"}, "values": {"filled_shells": {"Ag 4d": {"electrons_per_atom": 9.8, "centre_eV": -5.12, "lower_mark_eV": -6.1, "upper_mark_eV": -4.2}, "Ga 4s": {"electrons_per_atom": 1.5, "centre_eV": -6.55, "lower_mark_eV": -8.3, "upper_mark_eV": -1.8}, "Ga 4p": {"electrons_per_atom": 3.1, "centre_eV": -2.21, "lower_mark_eV": -5.8, "upper_mark_eV": -0.3}, "Al 3p": {"electrons_per_atom": 3.0, "centre_eV": -2.25, "lower_mark_eV": -5.7, "upper_mark_eV": -0.3}}, "states_at_the_fermi_level_per_eV_per_atom": 0.31, "mean_states_per_eV_per_atom_in_ranges_from_the_fermi_level": {"−1.5 to 0 eV": 0.38, "−0.3 to 0 eV": 0.43, "0 to 0.3 eV": 0.29, "0 to 1.5 eV": 0.43}, "shares_at_the_fermi_level_percent": {"Sr 4d": 26, "Al 3p": 19, "Ga 4p": 19, "Ag 4d": 8, "Ga 4s": 1, "the rest": 28}, "states_at_the_fermi_level_per_eV_per_atom_of_its_element": {"Sr 4d": 0.4, "Ag 4d": 0.039, "Ga 4s": 0.038, "Ga 4p": 0.58, "Al 3p": 0.59}}, "ground_state": {"method": "r²SCAN", "program": "our DFT code", "energy_above_hull_meV_per_atom": 103, "magnetic_order": "none"}, "notes_on_the_results": {"notes": ["Within 1.5 eV of the Fermi level the density of states, per eV and atom and averaged over about 0.1 eV, is highest (0.58) at +1.20 eV. Within 1.5 eV of the Fermi level it is lowest (0.28) at the lower end of that range."]}, "run_times": {"this_property": ["Our DFT code, r²SCAN single point with density of states, 2 runs (10 atoms, 7×7×7 k-mesh, 13×13×13 k-mesh for the density of states): 90 s to 1.9 min each on 16 vCPUs (Intel Xeon).", "Of these, the runs added for the analysis of the shells (methods run: r²SCAN) used 24 vCPU-minutes.", "Of these, the runs added for the analysis of the Fermi level (methods run: r²SCAN) used 31 vCPU-minutes.", "A calculation may also rest on runs that weren't added for it."]}}